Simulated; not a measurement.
{"formula": "NiTi4S8", "space_group": "C2/m", "property": "altermagnetism and spin splitting", "method": {"name": "r²SCAN", "program": "dft", "known_error": "Its classing of a given order agreed with a second analysis for all 137 antiferromagnets in our tests, so it is as sure as the calculated order and structure."}, "notes": ["The remaining notes are on the crystal's structure and ground state.", "Without a U, r²SCAN can turn an insulating sulfide or selenide with moments into a metal, as r²SCAN did GaV₄S₈ in our tests, though most such metals had no gap in HSE06 either.", "r²SCAN can give a metal moments that are too large, or that the real one lacks, and can choose the wrong order."], "structure": {"cell": {"a": 11.406, "b": 6.829, "c": 8.161, "beta": 133.81}, "sites": [["Ni", "2a", 0, 0, 0], ["Ti", "4h", 0, 0.2585, 0.5], ["Ti", "4i", 0.2598, 0, 0.0029], ["S", "4i", 0.0334, 0, 0.3258], ["S", "4i", 0.4551, 0, 0.6643], ["S", "8j", 0.2066, 0.2446, 0.1669]], "relaxed_in": "r²SCAN", "starting_structure": "a calculated one from the Materials Project"}, "values": {"is_altermagnet": false, "largest_spin_moment_within_a_sphere_μB": 0.97}, "ground_state": {"method": "r²SCAN", "program": "dft", "energy_above_hull_meV_per_atom": 0, "magnetic_order": "antiferromagnetic"}, "notes_on_the_results": {"notes": ["In the calculated order, spins are parallel out to 6.65 Å, and opposed in all of the Ni–Ni pairs at 6.81 Å and in none at 6.83 Å. The real crystal's pattern can be another.", "It isn't an altermagnet, since a translation takes one spin's atoms to the other's, which makes the two spins' bands the same at every k-point. None of the orders that were searched is one."]}}